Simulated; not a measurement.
{"material": "amorphous Mg₁O₀.₈₆N₀.₁ on 4H-SiC", "family": "amorphous insulators on GaN and silicon carbide", "design": {"channel": "4H-SiC", "host": "Mg", "guest": "Mg", "share": 0.3, "nitrogen": 0.1}, "what": "one cell of amorphous Mg₁O₀.₈₆N₀.₁", "formula": "Mg68N6O59", "method": "Quenched from the melt with the learned potential PET-MAD, which also gave the vibrations, and relaxed with its cell in r²SCAN (our DFT code). The gap with vibrations is from one snapshot, so its difference from the gap at rest is noisy. A gap is at Γ. It passes over one filled level for every 20 anions, and up to as many empty ones that are spread over fewer than ten atoms. The optical permittivity is from r²SCAN in VASP.", "check_against_measurements": {"summary": "Barriers for holes were compared with 18 photoemission values from three groups, mostly of simple oxides on GaN. A change of insulator within one group's values was 0.63 eV off, against 1.03 eV for predicting no change, but among the metal oxides alone it was hardly better than predicting no change. Barriers for electrons failed the same check (1.6 eV off, no better than no change), and oxynitrides, the interface's own dipole and the other properties are unchecked.", "properties": {"barrier for holes": {"bar": "missed, with an error in a change of 0.63 eV, where 0.5 was allowed and predicting no change gives 1.03", "least_change_taken_as_resolved": "0.65 eV"}}, "failed": {"barrier for electrons": "an error in a change of 1.63 eV, against a bar of 0.50 and 1.60 for predicting no change"}}, "known_limit": "Against 12 measured cases on GaN and SiC, ten of this method's conduction edges were within about 0.8 eV, as often high as low. MgO's was about 3 eV too low, and that of an oxide of Al and Ti 1.5 eV too high. So a change in the barrier for electrons between insulators was no better than predicting none.", "caveats": ["By our own rule, a cell is partly crystallised if its cations' strongest Bragg peak is over half a perfect crystal's. Glassy ones have 0.15 to 0.4 of it, and some lie between.", "The hybrid's gaps of these glasses can miss those of real films by about 2 eV either way. Silica's is 9.9 eV against a measured 8.9 (Afanas'ev and Stesmans, 2000), and MgO's barriers on GaN are 2.3 eV for holes and 0.1 for electrons, against a measured 1.2 and 2.8 (Supardan and colleagues, 2019)."], "quench_ps": 13.8, "partly_crystallised": false, "density_g_cm3": 2.857, "optical_permittivity_zz": 3.124, "gap_ev": {"r2scan": 2.407, "hse06": 3.178, "dielectric_dependent_pbe0": 4.476, "dielectric_dependent_pbe0_with_vibrations": 4.454}, "cations": {"Mg": {"anions_around": 4.426, "median_bond_angstrom": 2.033}}, "largest_force_left_ev_angstrom": 0.023, "structure_from_learned_potential": {"lattice_angstrom": [[11.561, 0.0, 0.0], [0.0, 11.561, 0.0], [0.0, 0.0, 11.561]], "sites_fractional": [["Mg", 0.799, 0.9503, 0.9926], ["Mg", 0.0925, 0.3998, 0.487], ["Mg", 0.2529, 0.0072, 0.4712], ["Mg", 0.9502, 0.0046, 0.2616], ["O", 0.0938, 0.5415, 0.6009], ["O", 0.9699, 0.2527, 0.0554], ["O", 0.6646, 0.145, 0.7251], ["O", 0.7178, 0.8378, 0.3587], ["Mg", 0.688, 0.5568, 0.6388], ["O", 0.9162, 0.7464, 0.4864], ["Mg", 0.7065, 0.1658, 0.8865], ["O", 0.8144, 0.6187, 0.2889], ["O", 0.7267, 0.2931, 0.9863], ["Mg", 0.6172, 0.8919, 0.542], ["O", 0.1899, 0.74, 0.8258], ["O", 0.7572, 0.8435, 0.8335], ["Mg", 0.9593, 0.2269, 0.8897], ["Mg", 0.1539, 0.8726, 0.2715], ["Mg", 0.8424, 0.2426, 0.3912], ["O", 0.1223, 0.487, 0.0854], ["O", 0.847, 0.0445, 0.133], ["Mg", 0.406, 0.5035, 0.4634], ["Mg", 0.2222, 0.1043, 0.7601], ["O", 0.1945, 0.5054, 0.8072], ["O", 0.4788, 0.6548, 0.3794], ["Mg", 0.5997, 0.7754, 0.7703], ["O", 0.9788, 0.2777, 0.5132], ["O", 0.4417, 0.8629, 0.9898], ["Mg", 0.8084, 0.2189, 0.1274], ["Mg", 0.3185, 0.2673, 0.5355], ["Mg", 0.1281, 0.3097, 0.0696], ["Mg", 0.098, 0.928, 0.6175], ["O", 0.5362, 0.942, 0.7349], ["Mg", 0.5651, 0.7841, 0.2932], ["Mg", 0.3533, 0.1884, 0.9967], ["O", 0.772, 0.9505, 0.6045], ["Mg", 0.1817, 0.588, 0.4574], ["Mg", 0.0356, 0.7974, 0.0785], ["Mg", 0.7165, 0.9877, 0.7586], ["Mg", 0.8304, 0.7965, 0.6822], ["Mg", 0.3398, 0.7637, 0.4117], ["O", 0.7005, 0.4229, 0.7366], ["Mg", 0.0047, 0.6864, 0.3408], ["Mg", 0.8593, 0.9046, 0.4645], ["Mg", 0.946, 0.6153, 0.5841], ["O", 0.5008, 0.3833, 0.3683], ["O", 0.261, 0.9755, 0.6418], ["Mg", 0.8792, 0.4809, 0.3738], ["O", 0.1926, 0.7083, 0.3314], ["Mg", 0.1788, 0.985, 0.0309], ["Mg", 0.2687, 0.358, 0.805], ["O", 0.3195, 0.06, 0.0968], ["O", 0.0909, 0.9669, 0.449], ["Mg", 0.0234, 0.7618, 0.8353], ["O", 0.855, 0.0853, 0.8794], ["Mg", 0.4975, 0.5493, 0.2464], ["Mg", 0.756, 0.6844, 0.4494], ["Mg", 0.3732, 0.91, 0.1499], ["Mg", 0.5344, 0.397, 0.7442], ["Mg", 0.9885, 0.0021, 0.8145], ["O", 0.9107, 0.6402, 0.7524], ["Mg", 0.4489, 0.6092, 0.8699], ["O", 0.215, 0.2609, 0.6764], ["O", 0.3267, 0.6197, 0.9964], ["O", 0.257, 0.3181, 0.9649], ["O", 0.8163, 0.5176, 0.5286], ["Mg", 0.391, 0.8724, 0.6682], ["O", 0.463, 0.2476, 0.122], ["Mg", 0.6053, 0.5621, 0.0257], ["N", 0.4862, 0.4413, 0.9111], ["Mg", 0.0453, 0.2538, 0.6729], ["Mg", 0.7907, 0.4134, 0.8767], ["O", 0.5274, 0.5012, 0.5901], ["O", 0.5593, 0.6815, 0.1553], ["Mg", 0.4978, 0.1268, 0.7046], ["O", 0.5308, 0.9489, 0.2303], ["Mg", 0.3003, 0.7817, 0.9495], ["O", 0.3097, 0.923, 0.3267], ["Mg", 0.5551, 0.0949, 0.1303], ["O", 0.8067, 0.362, 0.2709], ["O", 0.002, 0.6655, 0.9761], ["N", 0.6655, 0.7253, 0.6063], ["N", 0.8597, 0.069, 0.3993], ["O", 0.0443, 0.087, 0.6677], ["O", 0.985, 0.8649, 0.7141], ["O", 0.9749, 0.8234, 0.2409], ["Mg", 0.6268, 0.322, 0.272], ["O", 0.3284, 0.1446, 0.4045], ["Mg", 0.1656, 0.5974, 0.9442], ["O", 0.7604, 0.801, 0.0656], ["Mg", 0.7203, 0.1133, 0.5552], ["Mg", 0.9982, 0.1035, 0.5007], ["Mg", 0.2467, 0.6334, 0.701], ["O", 0.3149, 0.6446, 0.5413], ["O", 0.6076, 0.6773, 0.9083], ["O", 0.2621, 0.4098, 0.4491], ["Mg", 0.7606, 0.5009, 0.18], ["O", 0.3845, 0.1153, 0.8394], ["O", 0.5971, 0.0465, 0.462], ["O", 0.6047, 0.4496, 0.1551], ["O", 0.4255, 0.7153, 0.7388], ["O", 0.4628, 0.2757, 0.6314], ["Mg", 0.3704, 0.324, 0.2665], ["Mg", 0.7967, 0.6974, 0.9288], ["Mg", 0.4915, 0.6772, 0.5711], ["O", 0.6242, 0.0434, 0.9765], ["Mg", 0.0309, 0.5004, 0.7568], ["O", 0.7968, 0.5326, 0.013], ["Mg", 0.5732, 0.3437, 0.5202], ["Mg", 0.8223, 0.3611, 0.6283], ["Mg", 0.2363, 0.1195, 0.2402], ["O", 0.3372, 0.4968, 0.2073], ["O", 0.45, 0.8571, 0.5069], ["N", 0.9391, 0.3525, 0.7754], ["Mg", 0.5688, 0.3374, 0.0273], ["Mg", 0.3436, 0.4512, 0.0315], ["Mg", 0.4859, 0.9901, 0.8953], ["N", 0.0462, 0.5137, 0.3611], ["Mg", 0.8082, 0.777, 0.221], ["N", 0.2136, 0.8188, 0.1014], ["Mg", 0.1668, 0.4463, 0.2528], ["Mg", 0.4562, 0.0106, 0.3805], ["Mg", 0.9646, 0.5224, 0.0486], ["O", 0.7268, 0.2785, 0.5089], ["Mg", 0.5909, 0.7982, 0.037], ["Mg", 0.2641, 0.657, 0.1648], ["O", 0.1106, 0.1026, 0.9056], ["O", 0.6705, 0.1701, 0.2283], ["Mg", 0.9874, 0.077, 0.0474], ["Mg", 0.6981, 0.0273, 0.3183], ["O", 0.2097, 0.2844, 0.2172], ["O", 0.0968, 0.0347, 0.1821], ["O", 0.9961, 0.9133, 0.967]]}, "structure_after_r2scan": {"lattice_angstrom": [[11.652, 0.097, 0.189], [0.097, 11.812, -0.263], [0.189, -0.263, 11.331]], "sites_fractional": [["Mg", 0.8041, 0.944, 0.9907], ["Mg", 0.0955, 0.4047, 0.4901], ["Mg", 0.2447, 0.0273, 0.4671], ["Mg", 0.9432, 0.0082, 0.2537], ["O", 0.0966, 0.5494, 0.6096], ["O", 0.9765, 0.2418, 0.0443], ["O", 0.6658, 0.1381, 0.7298], ["O", 0.7208, 0.819, 0.3574], ["Mg", 0.6884, 0.5519, 0.6303], ["O", 0.9167, 0.7418, 0.486], ["Mg", 0.7008, 0.1566, 0.8935], ["O", 0.8511, 0.6002, 0.2429], ["O", 0.7442, 0.2948, 0.9744], ["Mg", 0.6225, 0.8868, 0.5567], ["O", 0.1855, 0.7369, 0.8344], ["O", 0.7594, 0.8422, 0.8313], ["Mg", 0.9121, 0.2414, 0.8918], ["Mg", 0.1534, 0.8806, 0.2849], ["Mg", 0.7894, 0.2245, 0.3614], ["O", 0.0992, 0.4902, 0.0795], ["O", 0.8474, 0.0545, 0.1261], ["Mg", 0.4058, 0.5055, 0.4739], ["Mg", 0.2355, 0.0976, 0.7686], ["O", 0.1919, 0.5019, 0.8131], ["O", 0.4796, 0.6428, 0.3861], ["Mg", 0.6041, 0.7759, 0.7721], ["O", 0.9905, 0.2832, 0.5224], ["O", 0.4409, 0.8694, 0.9934], ["Mg", 0.8212, 0.2229, 0.124], ["Mg", 0.317, 0.2691, 0.5572], ["Mg", 0.1203, 0.3183, 0.062], ["Mg", 0.0979, 0.9343, 0.6077], ["O", 0.5418, 0.9362, 0.7274], ["Mg", 0.5653, 0.7711, 0.3054], ["Mg", 0.3651, 0.1882, 0.0017], ["O", 0.7778, 0.9427, 0.6025], ["Mg", 0.1812, 0.5948, 0.4619], ["Mg", 0.0418, 0.8144, 0.0786], ["Mg", 0.728, 0.986, 0.7628], ["Mg", 0.8388, 0.795, 0.677], ["Mg", 0.338, 0.7628, 0.4213], ["O", 0.7043, 0.4255, 0.7276], ["Mg", 0.0103, 0.6866, 0.3376], ["Mg", 0.8666, 0.8998, 0.4561], ["Mg", 0.9472, 0.6084, 0.5781], ["O", 0.4835, 0.3752, 0.364], ["O", 0.2655, 0.9753, 0.6312], ["Mg", 0.894, 0.4686, 0.356], ["O", 0.192, 0.7179, 0.3391], ["Mg", 0.1969, 0.992, 0.0407], ["Mg", 0.2681, 0.3586, 0.8153], ["O", 0.325, 0.0728, 0.1149], ["O", 0.0891, 0.9747, 0.4388], ["Mg", 0.0204, 0.7691, 0.8389], ["O", 0.854, 0.0836, 0.8705], ["Mg", 0.4867, 0.5452, 0.2441], ["Mg", 0.7614, 0.682, 0.4544], ["Mg", 0.3757, 0.92, 0.1597], ["Mg", 0.5396, 0.398, 0.7385], ["Mg", 0.9948, 0.0023, 0.81], ["O", 0.9063, 0.6421, 0.7557], ["Mg", 0.4526, 0.6135, 0.8674], ["O", 0.2187, 0.2498, 0.696], ["O", 0.3227, 0.6241, 0.9971], ["O", 0.2686, 0.3189, 0.9764], ["O", 0.8175, 0.518, 0.5107], ["Mg", 0.3932, 0.8712, 0.667], ["O", 0.5028, 0.2316, 0.0889], ["Mg", 0.6077, 0.5698, 0.0261], ["N", 0.4886, 0.4504, 0.907], ["Mg", 0.0511, 0.251, 0.6814], ["Mg", 0.7949, 0.4306, 0.8643], ["O", 0.5275, 0.4975, 0.5905], ["O", 0.5452, 0.6809, 0.1571], ["Mg", 0.5054, 0.1237, 0.698], ["O", 0.541, 0.9434, 0.2346], ["Mg", 0.3019, 0.7826, 0.9488], ["O", 0.3162, 0.9226, 0.3401], ["Mg", 0.5732, 0.083, 0.1285], ["O", 0.8206, 0.3502, 0.2539], ["O", 0.999, 0.6785, 0.9853], ["N", 0.6678, 0.7191, 0.6066], ["N", 0.8487, 0.0645, 0.3999], ["O", 0.0383, 0.0877, 0.662], ["O", 0.9943, 0.8616, 0.7072], ["O", 0.9721, 0.8287, 0.246], ["Mg", 0.5714, 0.3026, 0.2329], ["O", 0.3006, 0.1682, 0.4059], ["Mg", 0.1581, 0.602, 0.9513], ["O", 0.7545, 0.8029, 0.0679], ["Mg", 0.7259, 0.1074, 0.5585], ["Mg", 0.9879, 0.1137, 0.4951], ["Mg", 0.2336, 0.6283, 0.705], ["O", 0.3127, 0.6488, 0.5477], ["O", 0.6074, 0.6809, 0.9086], ["O", 0.267, 0.4089, 0.4736], ["Mg", 0.7585, 0.4741, 0.1667], ["O", 0.3951, 0.1095, 0.8402], ["O", 0.5929, 0.0389, 0.4779], ["O", 0.5987, 0.4468, 0.1485], ["O", 0.4291, 0.7238, 0.7444], ["O", 0.4671, 0.2724, 0.632], ["Mg", 0.3236, 0.3264, 0.3264], ["Mg", 0.794, 0.6992, 0.9204], ["Mg", 0.4968, 0.6761, 0.5727], ["O", 0.6338, 0.0281, 0.9717], ["Mg", 0.0281, 0.5032, 0.7635], ["O", 0.7883, 0.5379, 0.0065], ["Mg", 0.5707, 0.337, 0.5095], ["Mg", 0.8321, 0.3561, 0.6165], ["Mg", 0.2167, 0.1393, 0.2409], ["O", 0.3247, 0.5113, 0.2087], ["O", 0.4644, 0.8441, 0.5016], ["N", 0.9392, 0.3585, 0.7747], ["Mg", 0.5789, 0.3456, 0.0017], ["Mg", 0.347, 0.4602, 0.0308], ["Mg", 0.4926, 0.9854, 0.8922], ["N", 0.0536, 0.5206, 0.37], ["Mg", 0.8145, 0.7653, 0.2135], ["N", 0.2174, 0.8309, 0.1091], ["Mg", 0.1576, 0.4654, 0.2363], ["Mg", 0.4636, 0.9833, 0.3951], ["Mg", 0.9469, 0.5614, 0.0798], ["O", 0.7238, 0.2717, 0.5127], ["Mg", 0.5869, 0.8012, 0.0453], ["Mg", 0.2742, 0.6743, 0.1683], ["O", 0.1326, 0.0694, 0.9056], ["O", 0.6667, 0.1684, 0.2482], ["Mg", 0.9945, 0.0752, 0.0339], ["Mg", 0.6904, 0.0145, 0.3242], ["O", 0.1944, 0.3007, 0.2221], ["O", 0.0925, 0.042, 0.1808], ["O", 0.9808, 0.9106, 0.962]]}, "run_times": ["r²SCAN and HSE06 on the channel's crystal in our DFT code (8 atoms): 8 s on 16 vCPUs (Intel Xeon).", "melt, quench and vibrations of the glass with PET-MAD, 6 runs (133 atoms): 2,557 to 3,021 s each on 4 vCPUs (AMD EPYC).", "r²SCAN relaxation of the glass in our DFT code, 6 runs (133 atoms): 213 to 528 s each on 16 vCPUs (AMD EPYC).", "levels of the glass in our DFT code, once with HSE06 and twice with dielectric-dependent PBE0, 6 runs (133 atoms): 305 to 602 s each on 16 vCPUs (AMD EPYC).", "melt and quench of the insulator on the channel with PET-MAD, 10 runs (306 atoms): 1,238 to 1,796 s each on 16 vCPUs (AMD EPYC).", "r²SCAN relaxation of the stack in our DFT code, 10 runs (402 atoms): 287 to 547 s each on 16 vCPUs (Intel Xeon)."]}